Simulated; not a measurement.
{"fragment": "SiCl2SiCl3", "formula": "Si2Cl5", "covered_by": "Si*, 12 in the cell, or 8.8 a nm²", "face": "C54-TiSi₂(111)", "about": "Part of a network of reactions for the thermal atomic layer deposition of TiSi2 on itself. The slab was cut from the crystal at rev-vdW-DF2's lattice (a = 4.805, b = 8.267, c = 8.541 Å), and is 6.9 Å thick, with its lowest 42% of atoms held and Si outermost. In rev-vdW-DF2 it had the lowest surface energy of 26 endings of 9 low-index faces that aren't polar, each in its smallest cell, at chemical potentials midway between those of the film's equilibria with its two neighbouring solids. In rev-vdW-DF2's tests of this slab with Cl, CO and an adatom, a finer k-mesh than the energies' moved an energy of adsorption by up to 0.01 eV (1.1%), a wider cell (where the site was the same) by 0.006 eV (0.5%), and more held layers by 0.04 eV (3.5%), where the percentages are of those energies' mean size. The film is taken to be this form of the crystal, though it may grow in another, or be amorphous.", "method": "Plane-wave PAW DFT in our DFT code. rev-vdW-DF2 made the structures and vibrations, from starts that learned potentials proposed, and r²SCAN+rVV10, optB88-vdW and RPBE are single points on those structures. optB88-vdW is close kin to rev-vdW-DF2, so their agreement shows little. RPBE has no dispersion, so it binds large fragments too weakly, to the slab and to each other. A star marks what is adsorbed. Energies are electronic, with no zero-point energy unless they say so. PET-MAD ran with D3 dispersion. The slab is Ti24Si48, with its lowest 30 atoms held, in a cell of 1.36 nm² by 27.5 Å, with a dipole correction. Its k-mesh is 2×2 shifted for structures and 3×3 for energies, which are extrapolated from a Gaussian smearing of 0.2 eV. Each energy had a search for lower electronic states. rev-vdW-DF2's also tested for a magnet, and the other methods have spin only where it found one. In a bond or a structure the slab's atoms are marked (s) and the layer's (l), and z is from the slab's highest atom under the layer alone. Atoms count as bonded within 1.22 times the sum of their covalent radii plus 0.1 Å, and hollows of different stacking aren't told apart. Wavenumbers are with the slab held still, so by the reduced mass the stretch of a bond to one of its atoms is too low, by up to about half where that atom is much the lighter. The layer is held still too, so the stretch of a heavy atom's bond to one of its light atoms can be several times too low. The layer serves as the surface. Its atoms stay near their places in the lowest arrangement found in which all touch the slab, and none of the slab's moves by over about 1.8 Å. Each energy is taken against that layer alone. Whatever the equation names is added to the whole layer. Whether such a layer would form, or last at a process's temperature, isn't tested here.", "the_layer_alone_in_rev-vdW-DF2": {"copies_by_their_bonds": {"Si to 4 Si and 2 Ti": 6, "Si to 2 Si and 1 Ti": 6}, "contacts_of_bonding_length_between_copies": {"Si–Si": 12}, "it_rebuilds_the_face": "It moves atoms of the slab by up to about 1.2 Å."}, "known_errors": ["Against 9 binding energies of H, O and small molecules on Ru, Rh and Ir, derived from measurements, the mean absolute error was 0.33 eV (29% of the mean size) in rev-vdW-DF2, 0.49 (43%) in r²SCAN+rVV10, 0.33 (29%) in optB88-vdW and 0.29 (25%) in RPBE. In rev-vdW-DF2, all of them were too strong. RPBE's error is mostly that of NH₃ and two alkanes, which it binds too weakly or not at all. In rev-vdW-DF2, 7 differences between them of over 0.2 eV (0.61 on average) were 25% off, and 100% had the right sign. So rev-vdW-DF2 missed our pass mark (0.2 eV and 25%, with differences under 50% off and 85% right in sign). Trends between faces are barely tested. No measured case had a halogen, a precursor or a large ligand, or was on Mo or a compound.", "That check is of clean faces. Among spectators only two values were checked, water's binding among O on Ru and CO's barrier to burning among O on Rh (with 0.44 of a layer, against the measured 0.5), and the mean absolute error was 0.18 eV (20% of the mean size) in rev-vdW-DF2, 0.33 (37%) in r²SCAN+rVV10, 0.18 (21%) in optB88-vdW and 0.27 (30%) in RPBE. These are too few for a pass.", "A lower arrangement may exist. A fragment that is no step's reactant has seldom had such a start.", "Of 161 random states and tops on covered faces, a search twice as long from another seed found one lower by over 0.1 eV for 29 (18%), by 1.12 eV at most, and only a higher one for 25. It found one for 1 of the 2 that had none.", "In 14 random cases with no spin in the narrower cells, VASP's r²SCAN+rVV10 gave the saddles' heights over their two ends within 0.008 eV of this program's on average (1.0% of their mean size), and 0.04 eV at worst."], "search": "The learned potential PET-MAD relaxed 112 starts, and then 96 changes to the lowest. Another learned potential relaxed the lowest again, with more starts. DFT relaxed 4 of the proposed structures.", "reaction": "5 HCl(g) + 2 SiH4(g) → SiCl2SiCl3* + 6.5 H2(g)", "its_energy_eV": {"covered": {"rev-vdW-DF2": -4.95, "r²SCAN+rVV10": -5.11, "optB88-vdW": -5.19, "RPBE": -3.34, "range": "1.85 eV, 40% of their mean size (0.24 eV without RPBE)", "signs": "agree"}, "clean": {"rev-vdW-DF2": -5.17, "r²SCAN+rVV10": -5.2, "optB88-vdW": -5.35, "RPBE": -3.28}}, "rise_from_the_clean_face_eV": {"rev-vdW-DF2": 0.22, "r²SCAN+rVV10": 0.09, "optB88-vdW": 0.16, "RPBE": -0.06, "range": "0.28 eV, 211% of their mean size (0.13 eV without RPBE)", "signs": "differ, but only by RPBE's"}, "in_rev-vdW-DF2": {"bonded": "Si to 1 Si", "bonded_on_the_clean_face": "Si to 1 Si and 1 Ti", "bonds_to_the_slab_Å": {"Si2–Si(l)": [2.34]}, "own_bonds_Å": {"Cl1–Si2": 2.07, "Si2–Cl3": 2.07, "Si2–Si4": 2.35, "Si4–Cl5": 2.06, "Si4–Cl6": 2.05, "Si4–Cl7": 2.06}, "bader_charge_e": -0.13, "bader_charges_e": {"Cl1": -0.73, "Si2": 1.45, "Cl3": -0.73, "Si4": 2.06, "Cl5": -0.73, "Cl6": -0.71, "Cl7": -0.74}, "work_function_eV": {"the_layer_alone": 5.03, "with_it": 5.09}, "wavenumbers_cm-1": "16 22 22 32 40 59 85 89 97 117 137 170 186 200 270 374 475 537 551 557 577", "structure_Å": "Cl1 0.00 0.00 3.81; Si2 -1.91 -0.60 3.27; Cl3 -2.22 -2.56 3.84; Si4 -3.40 0.77 4.46; Cl5 -2.88 2.74 4.15; Cl6 -3.36 0.37 6.47; Cl7 -5.30 0.46 3.74; Si(l) -2.18 -0.44 0.95"}, "run_times": ["a search for a fragment's layers with the learned potential PET-MAD (102 atoms): 2,171 s on 16 vCPUs (AMD EPYC).", "anneals by molecular dynamics, and relaxations with a learned potential, and not DFT (84 atoms): 143 s on one shared H100.", "relaxations with a learned potential, and not DFT, 2 runs (84 to 91 atoms): 1 to 23 s each on one shared H100.", "rev-vdW-DF2 relaxation of a slab in our DFT code, 6 runs (84 to 91 atoms): 62 to 148 s each on 16 vCPUs (AMD EPYC, Intel Xeon).", "rev-vdW-DF2 single point on a slab in our DFT code, with a search for lower electronic states, 4 runs (84 to 91 atoms): 19 to 460 s each on 16 vCPUs (AMD EPYC, Intel Xeon).", "a search for a fragment's poses with the learned potential PET-MAD (91 atoms): 532 s on 16 vCPUs (AMD EPYC).", "r²SCAN+rVV10 single point on a slab in our DFT code, with a search for lower electronic states, 2 runs (84 to 91 atoms): 214 to 252 s each on 16 vCPUs (Intel Xeon).", "optB88-vdW single point on a slab in our DFT code, with a search for lower electronic states, 2 runs (84 to 91 atoms): 48 to 62 s each on 16 vCPUs (AMD EPYC, Intel Xeon).", "RPBE single point on a slab in our DFT code, with a search for lower electronic states, 2 runs (84 to 91 atoms): 47 to 75 s each on 16 vCPUs (Intel Xeon).", "rev-vdW-DF2 force constants of an adsorbate by finite differences in our DFT code, 2 runs (91 atoms): 374 to 630 s each on 16 vCPUs (AMD EPYC, Intel Xeon)."]}